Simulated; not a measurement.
{"formula": "TiS3", "space_group": "P2_1/m", "property": "point defect", "of": {"defect": "O on S's site", "site": ["S", "2e", 0.7381, 0.25, 0.4498]}, "method": {"name": "r²SCAN+rVV10 supercell at one k-point, searched from several starting structures in PBEsol, corrected for its size, and set against HSE06's band edges", "program": "VASP 6.6.1, with our DFT code for the band edges and the permittivity, and pydefect 0.10.1 for the correction", "known_error": "This sort of defect wasn't checked systematically, but donors' levels deeper than 0.1 eV were 0.4 eV from measured ones on average, and anion vacancies' 0.6 eV; formation energies were 0.5 eV off for Schottky and Frenkel pairs, nearly all in halides, and a like calculation of neutral oxygen vacancies was 0.8 eV off."}, "notes": ["O₂ is taken as no richer than at 1000 K and 1 bar, and all else is at 0 K.", "An electron that might trap itself beside it wasn't sought. Only the nearest neighbours are listed, so longer bonds may be left out."], "caution": "Some of these results are doubtful; see the notes after them.", "structure": {"cell": {"a": 4.996, "b": 3.403, "c": 8.818, "beta": 97.44}, "sites": [["Ti", "2e", 0.2155, 0.25, 0.3476], ["S", "2e", 0.0293, 0.25, 0.822], ["S", "2e", 0.6227, 0.25, 0.8254], ["S", "2e", 0.7381, 0.25, 0.4498]], "relaxed_in": "r²SCAN+rVV10", "starting_structure": "a measured one from the Crystallography Open Database"}, "values": {"host_band_gap_eV": 1.09, "stable_charges": [0], "transition_levels": [], "formation_energy_with_fermi_level_at_valence_band_top_eV": {"0": 1.28}, "formation_energy_with_fermi_level_in_mid_gap_eV": 1.28, "growth_for_these_energies": {"favours_the_defect": "most", "chemical_potentials_from_elements_at_0_K_eV": {"O": -2.75, "S": 0.0}, "in_equilibrium_with": ["elemental S", "solid TiO₂ from the Materials Project"]}}, "ground_state": {"method": "r²SCAN+rVV10", "program": "our DFT code", "energy_above_hull_meV_per_atom": 0, "magnetic_order": "none"}, "notes_on_the_results": {"notes": ["Charges from +2 to −2 were calculated, in a supercell of 48 atoms whose images lie 9.6 Å apart. There, at one mean-value k-point, away from Γ, VASP relaxed 17 defect structures with PBEsol, and then, with r²SCAN+rVV10, the best at each charge that the defect held. A relaxation stops, often at its first step in the second functional, once it is predicted to gain under 4 meV more in the first or 8 meV in the second, and that gain is counted. One that runs out of steps may have up to 50 meV left. The size correction (after Kumagai and Oba) uses a static permittivity of 7 to 21 by axis, from our DFT code's perturbation theory with r²SCAN. That functional gives this crystal a direct gap of only 0.52 eV, so the permittivity is a rough one, from a coarse k-mesh that avoids the points of high symmetry. Of three sites it is on the one that is lowest at a charge of 0, by 0.07 and 0.09 eV in PBEsol. Its other charges were started only there, and on another site its levels may differ.", "Aligned by the mean electrostatic potential, HSE06's valence-band top lies 0.25 eV below r²SCAN+rVV10's, and its conduction-band bottom 0.35 eV above r²SCAN+rVV10's, whose gap is 0.48 eV with the supercell's settings. Unless it is said below, a deep level stays put while those edges move, so its depth changes by that edge's shift.", "The defect is neutral at every Fermi level, with no level in the gap.", "At a charge of 0, it has 3 Ti at 1.97 to 2.37 Å, where S had 4 Ti at 2.46 to 2.66 Å, and lies 0.6 Å off the site.", "With the Fermi level at the valence-band top, the formation energy is 2.69 eV at a charge of +2. By these runs that charge is never stable, and in a larger cell the defect may not keep it.", "The remaining notes are on the crystal's structure and ground state.", "Learned potentials relaxed some other structures of this formula and put them higher, and DFT didn't calculate them, so one may still be lower.", "In r²SCAN+rVV10, a gap as narrow as this crystal's is often half the real one, or less."]}, "run_times": {"this_property": ["Our DFT code, r²SCAN single point, 2 runs (8 atoms): 4 s (72 k-points) and 7 s (288 k-points) on 4 vCPUs.", "Our DFT code, r²SCAN single point with band energies, 4 runs (8 atoms, 150 k-points): from 5 s (bands at 4 k-points) to 11 s (bands at 244 k-points) on 4 vCPUs, summing to 31 s.", "Our DFT code, HSE06 single point with band energies (8 atoms, 120 k-points, bands at 2 k-points): 48 s on 16 vCPUs (AMD EPYC).", "Our DFT code, r²SCAN DFPT permittivity and Born charges with their ground state (8 atoms, 70 k-points): 3.3 min on 4 vCPUs (Intel Xeon 6975P-C).", "Our DFT code, r²SCAN DFPT Γ-point phonons with their ground state (8 atoms, 70 k-points): 9.9 min on 4 vCPUs (Intel Xeon 6975P-C).", "pydefect, finite-size charge corrections, 14 runs: 2 to 3 s each on 4 vCPUs (AMD EPYC), summing to 32 s.", "Its runs, timed or not, include those on the perfect crystal, and any on an element, but not those behind its hull of competing phases."]}}